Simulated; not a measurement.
{"formula": "Ba2Mg2GeSi", "space_group": "P-6m2", "property": "band gap under pressure", "method": {"name": "r²SCAN, from cells of slightly less and more volume with the shape and atoms relaxed, at 0 K", "program": "dft", "known_error": "In our tests of r²SCAN on nine mostly stiff crystals without moments, the gap's dE/d ln V was on average 1.0 eV from the measured one and its dE/dP 7 meV per GPa, though a soft crystal's error per GPa can be many times that."}, "caution": "Some of these results are doubtful; see the notes after them.", "structure": {"cell": {"a": 4.712, "c": 9.593}, "sites": [["Ba", "2g", 0, 0, 0.2493], ["Mg", "1c", "1/3", "2/3", 0], ["Mg", "1f", "2/3", "1/3", 0.5], ["Ge", "1d", "1/3", "2/3", 0.5], ["Si", "1e", "2/3", "1/3", 0]], "relaxed_in": "r²SCAN", "starting_structure": "a calculated one from the Open Quantum Materials Database"}, "values": {"gap_slope_with_pressure_meV_per_GPa": -21.1, "gap_slope_with_log_volume_eV": 0.74, "least_direct_gap_slope_with_log_volume_eV": -1.56, "hydrostatic_bulk_modulus_GPa": 34.8}, "ground_state": {"method": "r²SCAN", "program": "dft", "energy_above_hull_meV_per_atom": 91, "band_gap_eV": 0.15, "magnetic_order": "none"}, "notes_on_the_results": {"notes": ["With 1% less and more volume (steps of 0.01 in ln V), and the shape and atoms relaxed, the pressure changes by +0.35 and −0.34 GPa, which is a bulk modulus of 34.8 GPa. Each 1% of volume changes a by 0.22% and c by 0.56%.", "The r²SCAN gap changes by −7 meV when squeezed and by +7 meV when stretched, so dE/d ln V is 0.74 eV and dE/dP is −21.1 meV per GPa.", "The least direct gap changes by +15 meV when squeezed and by −16 meV when stretched, so its dE/d ln V is −1.56 eV and its dE/dP is 44.6 meV per GPa.", "A slope of under 1 eV in the volume is within the method's error, so even its sign is unsure.", "The remaining notes are on the crystal's structure and ground state.", "Another structure of this formula, one from OQMD in space group P4mm, lies 91 meV per atom below the crystal.", "In r²SCAN, a gap as narrow as this crystal's is often half the real one, or less."]}, "run_times": {"this_property": ["r²SCAN relaxation in a fixed cell, 7 runs (6 atoms, 256 k-points, 1 step): 15 to 27 s each on 4 vCPUs (Intel Xeon), summing to 2.2 min.", "r²SCAN single point with band energies, 2 runs (6 atoms, 196 k-points, bands at 76 k-points): 24 to 34 s each on 4 vCPUs (Intel Xeon).", "Together these used 13 vCPU-minutes."]}}